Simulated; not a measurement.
{"formula": "Sr3(PO4)2", "space_group": "R-3m", "property": "point defect", "of": {"defect": "Ba on Sr's site", "site": ["Sr", "3a", 0, 0, 0]}, "method": {"name": "HSE06 supercell at one k-point, with the atoms held where r²SCAN left them after a search in PBEsol, and corrected for its size", "program": "VASP 6.6.1, with our DFT code for the band gap and the permittivities, and pydefect 0.10.1 for the correction", "known_error": "This sort of defect wasn't checked systematically, but donors' levels deeper than 0.1 eV were 0.3 eV from measured ones on average, and anion vacancies' 0.5 eV."}, "notes": ["An electron that might trap itself beside it wasn't sought.", "The remaining notes are on the crystal's structure and ground state.", "The gap in r²SCAN is typically 20 to 30% too narrow, by our tests."], "caution": "Some of these results are doubtful; see the notes after them.", "values": {"stable_charges": null, "transition_levels": null}, "structure": {"cell": {"a": 5.391, "c": 19.821}, "sites": [["Sr", "3a", 0, 0, 0], ["Sr", "6c", 0, 0, 0.2066], ["P", "6c", 0, 0, 0.4067], ["O", "6c", 0, 0, 0.3294], ["O", "18h", 0.156, 0.844, 0.5668]], "relaxed_in": "r²SCAN", "starting_structure": "a measured one from the Crystallography Open Database"}, "ground_state": {"method": "r²SCAN", "program": "our DFT code", "energy_above_hull_meV_per_atom": 0, "magnetic_order": "none"}, "notes_on_the_results": {"notes": ["Charges from +2 to −2 were calculated, in a supercell of 78 atoms whose images lie 10.6 Å apart. There, at one mean-value k-point, away from Γ, VASP relaxed 18 defect structures with PBEsol, and then, with r²SCAN, the best at each charge that the defect held. A relaxation stops, often at its first step in the second functional, once it is predicted to gain under 4 meV more in the first or 8 meV in the second, and that gain is counted. One that runs out of steps may have up to 50 meV left. The size correction (after Kumagai and Oba) uses a static permittivity of 8.3 to 19.8 by axis. Of two sites it is on the one that is lowest at a charge of 0, by 0.06 eV in PBEsol. Its other charges were started only there, and on another site its levels may differ.", "VASP then ran HSE06 on four of the defect's structures and on the perfect cell, with the atoms held. Those are the states that were stable in r²SCAN or might become so, and the hybrid hasn't tested any other charge. The valence-band top is the perfect cell's highest level, moved by r²SCAN's step from its k-point to the true top, and the gap of 7.4 eV is HSE06's by our DFT code.", "Its levels in HSE06 aren't settled, since the study in r²SCAN, with self-interaction taken out, traps a hole on it, and the hybrid binds it less than that study does, and by under 0.6 eV if at all, on a structure from that study.", "Counting from the valence-band top, the study from r²SCAN's energies, in the same gap, has (+1/0) at 0.94 eV; (0/−2) at 6.78 eV. That study's energy at a charge of +1 isn't plain r²SCAN's, whose self-interaction tends to spread a carrier. The trapped hole's energy is taken from its orbital, as calculated in the same structure without that carrier. Not all of that study's levels are settled.", "These further numbers aren't settled. By HSE06's own states, at +1, 0, −1 and −2, (+1/0) lies 0.23 eV above the valence-band top, and (0/−2) lies 0.63 eV below the conduction-band bottom."]}, "run_times": {"this_property": ["Our DFT code, r²SCAN single point (13 atoms, 108 k-points): 6 s on 4 vCPUs (AMD EPYC).", "Our DFT code, HSE06 single point with band energies (13 atoms, 36 k-points, bands at 3 k-points): 30 s on 16 vCPUs (AMD EPYC).", "Our DFT code, r²SCAN single point with band energies (13 atoms, 128 k-points, bands at 4 k-points): 10 s on 4 vCPUs (AMD EPYC).", "Our DFT code, r²SCAN DFPT Γ-point phonons, permittivity and Born charges with their ground state (13 atoms, 108 k-points, further k-points of its own for the field's response): 18 s on 16 vCPUs (AMD EPYC).", "pydefect, finite-size charge corrections, 24 runs: 2 to 5 s each on 4 vCPUs (AMD EPYC), summing to 63 s.", "Its runs, timed or not, include those on the perfect crystal, and the semilocal search for the defect's structures."]}}